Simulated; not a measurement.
{"formula": "ZnV2O6", "space_group": "C2/m", "property": "point defect", "of": {"defect": "Zn on V's site"}, "method": {"name": "r²SCAN supercell at one k-point, searched from several starting structures in PBEsol, corrected for its size, and set against HSE06's band edges, with the energies of the states that are stable or nearly so from a larger supercell of 144 atoms", "program": "VASP 6.6.1, with our DFT code for the band edges and the permittivity, and pydefect 0.10.1 for the correction", "known_error": "This sort of defect wasn't checked systematically, but donors' levels deeper than 0.1 eV were 0.4 eV from measured ones on average, and anion vacancies' 0.6 eV; formation energies were 0.5 eV off for Schottky and Frenkel pairs, nearly all in halides, and a like calculation of neutral oxygen vacancies was 0.8 eV off; those tests had no larger supercell."}, "notes": ["Charges from +3 to −3 were calculated, in a supercell of 72 atoms whose images lie 9.6 Å apart. There, at one mean-value k-point, away from Γ, VASP relaxed 37 defect structures with PBEsol, and then, with r²SCAN, the best at each charge that the defect held. A relaxation stops, often at its first step in the second functional, once it is predicted to gain under 4 meV more in the first or 8 meV in the second, and that gain is counted. One that runs out of steps may have up to 50 meV left. The size correction (after Kumagai and Oba) uses a static permittivity of 10 to 27 by axis.", "The remaining notes are on the crystal's structure and ground state.", "A measured crystal that otherwise matches it is reported with a distortion to a lower symmetry, which the calculated one lacks.", "In our tests on thirteen oxides of pentavalent V, the gap in r²SCAN was from 13% narrower than the measured one to 30% wider, and more often wider."], "caution": "Some of these results are doubtful; see the notes after them.", "values": {"host_band_gap_eV": 3.81, "stable_charges": [1, 0, -3], "further_charges_may_be_stable": true, "transition_levels": [{"charges": "+1/0", "above_valence_band_eV": 0.48, "below_conduction_band_eV": 3.34}, {"charges": "0/-3", "above_valence_band_eV": 2.09, "below_conduction_band_eV": 1.73}], "formation_energy_with_fermi_level_at_valence_band_top_eV": {"+3": 3.96, "+1": 3.78, "0": 4.26, "-1": 6.42, "-2": 8.46, "-3": 10.53}, "formation_energy_with_fermi_level_in_mid_gap_eV": 4.26, "growth_for_these_energies": {"favours_the_defect": "most", "chemical_potentials_from_elements_at_0_K_eV": {"Zn": -2.58, "V": -5.91}, "in_equilibrium_with": ["O₂ gas at 1000 K and 1 bar", "solid Zn₂V₂O₇ from the Materials Project"]}, "opposite_growth": {"chemical_potentials_from_elements_at_0_K_eV": {"Zn": -2.31, "V": -5.22}, "in_equilibrium_with": ["solid Zn₂V₂O₇ from the Materials Project", "solid V₆O₁₃ from the Materials Project"], "adds_to_formation_energy_eV": 0.41}, "unpaired_electrons": {"+1": 0, "0": 1, "-3": 0}, "capture_of_a_carrier": {"charge_before": -3, "captures": "hole", "zero_phonon_line_eV": 2.07, "relaxation_energy_eV": 0.67, "mean_phonon_energy_meV": 45, "huang_rhys_factor": 14.8, "classical_barrier_to_nonradiative_capture_eV": 0.74, "emission_peak_if_radiative_eV": 1.4, "emission_width_at_300_K_eV": 0.49}}, "structure": {"cell": {"a": 9.265, "b": 3.478, "c": 6.632, "beta": 110.34}, "sites": [["Zn", "2a", 0, 0, 0], ["V", "4i", 0.1958, 0, 0.6607], ["O", "4i", 0.0379, 0, 0.7276], ["O", "4i", 0.3059, 0, 0.4325], ["O", "4i", 0.3458, 0, 0.8888]], "relaxed_in": "r²SCAN", "starting_structure": "a calculated one from the Materials Project"}, "ground_state": {"method": "r²SCAN", "program": "our DFT code", "energy_above_hull_meV_per_atom": 4, "magnetic_order": "none"}, "repeats": [{"of": "the study of a defect", "report": ["With r²SCAN, our DFT code recomputed the charge states that are stable or nearly so, on VASP's structures, with its own PAW files and elemental energies. The conditions of growth, the permittivity and HSE06's shift of the band edges weren't recomputed. Our DFT code's orbitals weren't examined, so VASP's runs decide which states count, and which of them move with a band edge. The larger supercell wasn't repeated, so our DFT code's energies are the first one's, with the changes that VASP found in the larger. VASP's values are in brackets. Counting from the valence-band top, it has (+1/0) at 0.53 eV (0.48 eV); (0/−3) at 2.11 eV (2.09 eV). The defect's formation energy in mid-gap is 4.42 eV (4.26 eV), and its emission peaks at 1.39 eV (1.40 eV). The band is 0.47 eV wide (0.49 eV) at 300 K, but that keeps the phonons' energy from VASP's forces. The light is that of the transition that was picked from VASP's levels, and its relaxation is 0.63 eV (0.67 eV).", "The repeat doesn't remove any doubt that the notes give."], "run_times": {"this_calculation": ["Our DFT code, r²SCAN single point, 8 runs (72 atoms, 1 k-point): from 15 s (charged cell) to 51 s (spin-polarised, charged cell) on 4 vCPUs (AMD EPYC), summing to 4.1 min.", "pydefect, finite-size charge corrections, 6 runs: 2 to 3 s each on 4 vCPUs (AMD EPYC), summing to 14 s.", "Our DFT code, r²SCAN single point with band energies (9 atoms, 240 k-points, bands at 26 k-points): 12 s on 4 vCPUs (AMD EPYC).", "Together these used 18 vCPU-minutes."]}}], "notes_on_the_results": {"notes": ["Aligned by the mean electrostatic potential, HSE06's valence-band top lies 0.71 eV below r²SCAN's, and its conduction-band bottom 0.53 eV above r²SCAN's, whose gap is 2.58 eV with the supercell's settings. Unless it is said below, a deep level stays put while those edges move, so its depth changes by that edge's shift.", "With r²SCAN, VASP also relaxed the states that are stable or nearly so in a larger supercell, of 144 atoms whose images lie 12.6 Å apart, and corrected them likewise. That changed their energies by −0.05 eV at +3, −0.02 eV at +1, −0.04 eV at 0, −0.06 eV at −1, +0.03 eV at −2 and −0.05 eV at −3. The results include those changes, while the structures, the relaxation that follows a capture and any other state's energy are the first cell's. Counting from the valence-band top, the first cell alone gave (+1/0) at 0.51 eV; (0/−2) at 2.06 eV; (−2/−3) at 2.15 eV.", "The level (0/−3) takes more than one electron at once, but there the charge −1 lies 0.07 eV higher and −2 lies 0.02 eV higher, so near that a negative U isn't shown.", "At a charge of −3, it has 4 O at 1.86 to 1.99 Å, where V had 4 O at 1.66 to 1.84 Å. At a charge of 0, with one unpaired electron and 92% of the atoms' spin on two O, it has 5 O at 1.91 to 2.13 Å, where V had 5 O at 1.66 to 2.10 Å (of which 1 O is now 2.67 Å away), and lies 0.8 Å off the site, and 2 O atoms have moved 0.8 to 1.0 Å off their sites. At a charge of +1, it has 5 O at 1.89 to 2.08 Å, where V had 5 O at 1.66 to 2.10 Å (of which 1 O is now 2.70 Å away), and lies 0.8 Å off the site, and one O atom has moved 1.4 Å off its site.", "At a charge of −1 it or the atoms near it can rearrange, but the best such structure that was found misses being stable by 0.07 eV where it comes nearest: it has 5 O at 1.90 to 2.17 Å, where V had 5 O at 1.66 to 2.10 Å (of which 1 O is now 2.60 Å away), and lies 0.8 Å off the site, and one O atom has moved 1.0 Å off its site.", "These energies put the crystal 4 meV per atom above its competing phases of other formulas, which is within the functional's error, so it is taken as level with them, which narrows the chemical potentials' range or fixes them.", "At a charge of −3 the defect can capture a hole from the valence-band top, which frees 2.07 eV. The atoms then move, by 3.0 amu^½ Å in mass-weighted distance, and give 0.67 eV to phonons, so the emission peaks at 1.40 eV. Of that relaxation, 0.27 eV is the correction for the cell's size, mostly for the ions' polarisation beyond it. The motion and its forces are only those within the cell. By the forces that set off that motion, the phonons' mean energy is 45 meV, and so the Huang–Rhys factor is 15. That makes the band 0.41 eV wide at half its height in the cold, and 0.49 eV at 300 K. The two states' parabolas cross 0.74 eV up, which is the classical barrier to capture without light. Any error in HSE06's gap passes into these energies. This capture is at the level (−2/−3), 2.07 eV above the valence-band top and 1.74 eV below the conduction-band bottom. That isn't among the levels above, since the state at a charge of −2 misses being stable by 0.02 eV where it comes nearest. In that state, with one unpaired electron and 80% of the atoms' spin on one O, it has 4 O at 1.88 to 1.96 Å, where V had 4 O at 1.66 to 1.84 Å. Stiff modes rule the phonons' mean energy, so the Huang–Rhys factor is a lower bound. In our tests in GaN, this method's emission peaks were 0.15 to 0.9 eV too low.", "These further numbers aren't settled. A state at a charge of +2 isn't counted, since some of the charge is in a band. If it is counted, then by r²SCAN's own states, at +3, +2, +1, 0, −1, −2 and −3, (+2/0) lies 0.63 eV above the valence-band top. A carrier in a wide orbital is counted from its band edge there, and moves with it from r²SCAN to HSE06. The energy of so spread a hole depends on the cell. At its one k-point, the perfect crystal's highest filled level lies 0.05 eV below the valence-band top.", "O₂ is taken as no richer than at 1000 K and 1 bar, and all else is at 0 K. With the Fermi level less than 0.30 eV below the conduction-band bottom its energy is below zero, so it would form until it had pushed the Fermi level back.", "At a charge of +3, where it isn't stable, the last carriers may be the band's own, which only so small a cell holds near the defect. The level (+1/0) lies inside r²SCAN's own valence band, and would leave the gap if it moved with that edge to HSE06's. This Zn has no valence electron left to give once the defect's charge is −3, so at +1 the further holes are on the host's atoms, some of which may have formed a new bond. Only the nearest neighbours are listed, so longer bonds may be left out. In such a compound of V, HSE06's gap may be too wide as well as too narrow, and the levels' depths err with it. The edges' error also passes into the formation energies of charged states, and of those with a shallow or localised carrier."]}, "run_times": {"this_property": ["Our DFT code, r²SCAN single point (9 atoms, 108 k-points): 6 s on 4 vCPUs (AMD EPYC).", "Our DFT code, HSE06 single point with band energies (9 atoms, 108 k-points, bands at 6 k-points): 59 s on 16 vCPUs (AMD EPYC).", "Our DFT code, r²SCAN single point with band energies (9 atoms, 240 k-points, bands at 4 k-points): 9 s on 4 vCPUs (AMD EPYC).", "Our DFT code, r²SCAN DFPT Γ-point phonons, permittivity and Born charges with their ground state (9 atoms, 144 k-points, further k-points of its own for the field's response): 16 s on 16 vCPUs (AMD EPYC).", "pydefect, finite-size charge corrections, 47 runs: 2 to 4 s each on 4 vCPUs, summing to 1.8 min.", "Its runs, timed or not, include those on the perfect crystal, and any on an element, but not those behind its hull of competing phases."]}}